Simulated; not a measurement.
{"material": "CsK2", "space_group": "P6_3/mmc (194)", "method": "Plane-wave PAW DFT in our DFT code, on a perfect, fully ordered crystal, which may really be disordered, or stable only at another pressure or temperature. The main method, r²SCAN, relaxed it at 0 K within its space group, and searched its primitive cell for a lower electronic or magnetic state. Its Fermi surface is in r²SCAN, PBEsol, LAK (the meta-GGA of Lebeda, Aschebrock and Kümmel), HSE06 and r²SCAN with spin–orbit coupling, all from that structure and any moments, with no further search. Spin–orbit coupling is left out unless it's named. The interpolated bands were cut into sheets at a row of energies, for a thermal mean at 295 K, and Chambers's formula was summed over the electrons' semiclassical orbits on them, without magnetic breakdown. Except in any section on phonons, the scattering isn't calculated. Every state is assumed to have either the same mean free path λ or the same relaxation time, whose size then cancels from the weak-field Hall coefficient. In r²SCAN, PBEsol, LAK, HSE06 and r²SCAN with spin–orbit coupling the sheets are the program's coarser ones, since the run with the usual ones failed. The Hall tensors for assumed scattering in r²SCAN, PBEsol, LAK, HSE06 and r²SCAN with spin–orbit coupling, at 295 K, and any bands' parts of them, come instead from further runs, in which our own code summed the weak-field limit of Chambers's formula over the sheets' triangles, with no orbits. Those sheets were cut at the usual accuracy, though in PBEsol, LAK, HSE06 and r²SCAN with spin–orbit coupling without the program's optional refinement.", "definitions": "The Hall tensor R is that of E = (R B) × J, and is negative for electrons. Its mean is a third of its trace. The Hall density is 1/|eR|, from that mean, and counts the carriers only for a single round pocket. ρλ is the resistivity times an equal path, and its mean is that of the mean conductivity. The Hall mobility is the size of the mean R over the mean resistivity, so in an anisotropic metal it mixes directions. It's left out where the anisotropy is extreme, or puts it above the mobility for every choice of axes. The ballistic conductance is per area of the named plane. x lies along a, y in the plane of a and b, and z at right angles to both.", "tests": "Our tests, as shares of a Hall tensor's largest component (or of 0.5e-10 m³/C, if that is more), for assumed scattering: in the main method, finer meshes and sheets moved about 4,000 metals' tensors at 0 K by a median 0.3%, about one in 100 by over 10%, and the worst by 56%. Our own sum over the triangles stands in for the orbits where the usual sheets failed, where ρλ differs over tenfold between directions, or where the tensors at 0 and 295 K lie very far apart. In PBEsol, VASP with BoltzTraP2 repeated 131 cells of up to 8 atoms within a median 2.5% for equal paths and 5% for equal times, though a tenth were over about 20% off, and the worst 73%. The finer settings moved the mean transverse magnetoresistance at 100 T nm by a median 0.3% of itself and up to 20%, where it's over 0.001%. HSE06's k-mesh is twice as coarse as the others', and neither it nor the phonons' meshes were tested.", "lab_check": "Our Hall coefficients missed their lab check, which was fixed beforehand for equal paths. In 15 nonmagnetic compounds at room temperature, two of them silicides and none an aluminide, the main method's differed from the measured ones by a median 59%, with one sign wrong, and 5 of 14 elements' signs were wrong too. For equal times the compounds' differed by 57%, with no sign wrong. With the phonons' own scattering they differed by 39%, with no sign wrong, in the 14 that gave a value. Most of the measurements are of films or were read off figures, and three doubtful ones were left out. Other studies of three of our worst misses, which we looked for only afterwards, differ from those used by up to tenfold and lie nearer to ours, so these figures may overstate our errors up to twofold.", "doubts": ["Some of these results are doubtful; see the notes after them."], "with_the_phonons'_scattering": "Its phonons weren't calculated, so its stability is unchecked too.", "Hall_coefficient_at_295_K_for_assumed_scattering_1e-10_m3_C": {"r²SCAN": {"equal_mean_free_paths": {"field along a": -6.86, "field along c": -0.737, "mean": -4.82}, "equal_relaxation_times": {"field along a": -9.8, "field along c": -5.06, "mean": -8.22}}, "PBEsol": {"equal_mean_free_paths": {"field along a": -6.75, "field along c": 0.354, "mean": -4.38}, "equal_relaxation_times": {"field along a": -10.5, "field along c": -4.38, "mean": -8.46}}, "LAK": {"equal_mean_free_paths": {"field along a": -7.15, "field along c": -0.201, "mean": -4.83}, "equal_relaxation_times": {"field along a": -10.2, "field along c": -4.56, "mean": -8.32}}, "HSE06": {"equal_mean_free_paths": {"field along a": -6.79, "field along c": -0.041, "mean": -4.54}, "equal_relaxation_times": {"field along a": -10.2, "field along c": -4.95, "mean": -8.43}}, "r²SCAN with spin–orbit coupling": {"equal_mean_free_paths": {"field along a": -6.47, "field along c": -0.681, "mean": -4.54}, "equal_relaxation_times": {"field along a": -9.28, "field along c": -4.71, "mean": -7.76}}}, "its_mean_for_equal_paths": {"sign": "All 5 methods with a value have it negative, though they share that assumption.", "range_across_methods_1e-10_m3_C": 0.45, "as_percent_of_their_mean_size": 9.7}, "from_that_mean": {"r²SCAN": {"sign": "as of electrons", "Hall_density_1e22_per_cm3": 1.29, "Hall_density_per_atom": 1.2, "Hall_mobility_for_each_nm_of_path_cm2_V_s": 1.31}, "PBEsol": {"sign": "as of electrons", "Hall_density_1e22_per_cm3": 1.42, "Hall_density_per_atom": 1.32, "Hall_mobility_for_each_nm_of_path_cm2_V_s": 1.17}, "LAK": {"sign": "as of electrons", "Hall_density_1e22_per_cm3": 1.29, "Hall_density_per_atom": 1.2, "Hall_mobility_for_each_nm_of_path_cm2_V_s": 1.29}, "HSE06": {"sign": "as of electrons", "Hall_density_1e22_per_cm3": 1.38, "Hall_density_per_atom": 1.27, "Hall_mobility_for_each_nm_of_path_cm2_V_s": 1.21}, "r²SCAN with spin–orbit coupling": {"sign": "as of electrons", "Hall_density_1e22_per_cm3": 1.37, "Hall_density_per_atom": 1.27, "Hall_mobility_for_each_nm_of_path_cm2_V_s": 1.23}}, "by_band_in_r²SCAN_for_equal_paths": {"about": "The bands near the Fermi level, upwards in energy, but for those with next to no part. Two that a screw axis sticks together on a face of the zone count as one.", "bands": [{"percent_of_the_conductivity": 5.8, "part_of_the_mean_Hall_coefficient_1e-10_m3_C": 2.64}, {"percent_of_the_conductivity": 39.3, "part_of_the_mean_Hall_coefficient_1e-10_m3_C": 9.13}, {"percent_of_the_conductivity": 54.0, "part_of_the_mean_Hall_coefficient_1e-10_m3_C": -15.4}, {"percent_of_the_conductivity": 0.9, "part_of_the_mean_Hall_coefficient_1e-10_m3_C": -1.24}]}, "magnetoresistance": {"about": "The rise of the resistivity in a field, in % and to no finer than 0.001, for equal paths. It depends only on the field times the path. A mean is over fields and currents along x, y and z. These values have no lab check.", "transverse_mean": {"r²SCAN": {"100 T nm": 6.1, "1000 T nm": 110.0}, "PBEsol": {"100 T nm": 5.9, "1000 T nm": 110.0}, "LAK": {"100 T nm": 6.0, "1000 T nm": 110.0}, "HSE06": {"100 T nm": 6.0, "1000 T nm": 110.0}, "r²SCAN with spin–orbit coupling": {"100 T nm": 7.4, "1000 T nm": 130.0}}, "longitudinal_mean": {"r²SCAN": {"100 T nm": 3.0, "1000 T nm": 38.0}, "PBEsol": {"100 T nm": 2.9, "1000 T nm": 38.0}, "LAK": {"100 T nm": 2.9, "1000 T nm": 37.0}, "HSE06": {"100 T nm": 3.0, "1000 T nm": 38.0}, "r²SCAN with spin–orbit coupling": {"100 T nm": 2.9, "1000 T nm": 34.0}}, "in_r²SCAN_at_100_T_nm": {"field along x": {"current along x": 2.9, "current along y": 5.4, "current along z": 7.7}, "field along y": {"current along x": 5.3, "current along y": 3.1, "current along z": 7.7}, "field along z": {"current along x": 5.2, "current along y": 5.2, "current along z": 3.0}}}, "Fermi_surface": {"r²SCAN": {"rho_lambda_1e-16_ohm_m2": {"along a": 38.1, "along c": 34.8, "mean": 36.9}, "mean_speed_1e5_m_s": 5.75, "ballistic_conductance_1e15_S_m2": {"(0001)": 0.203, "(10-10)": 0.195, "(11-20)": 0.194, "(10-11)": 0.205}}, "PBEsol": {"rho_lambda_1e-16_ohm_m2": {"along a": 39.4, "along c": 34.4, "mean": 37.6}, "mean_speed_1e5_m_s": 5.31, "ballistic_conductance_1e15_S_m2": {"(0001)": 0.204, "(10-10)": 0.189, "(11-20)": 0.189, "(10-11)": 0.201}}, "LAK": {"rho_lambda_1e-16_ohm_m2": {"along a": 38.8, "along c": 35.4, "mean": 37.6}, "mean_speed_1e5_m_s": 5.77, "ballistic_conductance_1e15_S_m2": {"(0001)": 0.199, "(10-10)": 0.191, "(11-20)": 0.19, "(10-11)": 0.202}}, "HSE06": {"rho_lambda_1e-16_ohm_m2": {"along a": 38.8, "along c": 34.8, "mean": 37.4}, "mean_speed_1e5_m_s": 6.12, "ballistic_conductance_1e15_S_m2": {"(0001)": 0.202, "(10-10)": 0.191, "(11-20)": 0.191, "(10-11)": 0.202}}, "r²SCAN with spin–orbit coupling": {"rho_lambda_1e-16_ohm_m2": {"along a": 38.0, "along c": 35.3, "mean": 37.1}, "mean_speed_1e5_m_s": 5.73, "ballistic_conductance_1e15_S_m2": {"(0001)": 0.2, "(10-10)": 0.195, "(11-20)": 0.194, "(10-11)": 0.205}}}, "at_0_K": {"Hall_coefficient_1e-10_m3_C": {"r²SCAN": {"equal_mean_free_paths": {"field along a": -5.51, "field along c": 0.168, "mean": -3.62}, "equal_relaxation_times": {"field along a": -9.31, "field along c": -5.15, "mean": -7.93}}}, "largest_change_of_a_component_with_finer_meshes_and_sheets_in_r²SCAN": {"equal_mean_free_paths": {"1e-10_m3_C": 0.005, "percent_of_the_largest_component": 0.1}, "equal_relaxation_times": {"1e-10_m3_C": 0.024, "percent_of_the_largest_component": 0.3}}}, "copper_calculated_likewise": {"Hall_coefficient_at_295_K_1e-10_m3_C": {"with_the_phonons'_scattering": {"r²SCAN": -0.399, "PBEsol": -0.389, "RPBE": -0.477}, "equal_mean_free_paths": {"r²SCAN": -0.357, "PBEsol": -0.358, "LAK": -0.35, "HSE06": -0.375}, "equal_relaxation_times": {"r²SCAN": -0.452, "PBEsol": -0.453, "LAK": -0.444, "HSE06": -0.472}}, "transverse_magnetoresistance_at_100_T_nm_percent": {"r²SCAN": 0.027, "PBEsol": 0.027, "LAK": 0.027, "HSE06": 0.028}}, "structure_in_r²SCAN": {"conventional_cell": {"lengths_A": [9.2309, 9.2309, 15.0736], "angles_deg": [90.0, 90.0, 120.0]}, "primitive_vectors_A": [[9.2309, 0.0, 0.0], [-4.6154, 7.9942, 0.0], [0.0, 0.0, 15.0736]], "fractional_sites": [["Cs", 0.3333, 0.6667, 0.0629], ["Cs", 0.6667, 0.3333, 0.5629], ["Cs", 0.6667, 0.3333, 0.9371], ["Cs", 0.3333, 0.6667, 0.4371], ["K", 0.0, 0.0, 0.0], ["K", 0.0, 0.0, 0.5], ["K", 0.8311, 0.6621, 0.25], ["K", 0.3379, 0.1689, 0.25], ["K", 0.8311, 0.1689, 0.25], ["K", 0.1689, 0.3379, 0.75], ["K", 0.6621, 0.8311, 0.75], ["K", 0.1689, 0.8311, 0.75]]}, "notes_on_the_results": {"doubts": ["In r²SCAN the search found a spin-polarised state 7 meV an atom lower, with next to no net moment on any atom. It wasn't taken, so the values are those of the state without spin. r²SCAN tends to overstate metals' magnetism, so the real crystal may have no such state.", "In HSE06 the program warned of a possible lower state, with a gap or unpaired spins, though true metals can get that warning too. None was searched for.", "In r²SCAN its bands' parts of the mean Hall coefficient for equal paths nearly cancel, so unequal scattering could change even its sign."]}, "run_times": ["r²SCAN relaxation of the crystal, with a search for lower electronic states, in our DFT code (12 atoms): 10,269 s on 32 vCPUs (Intel Xeon).", "r²SCAN Fermi sheets at 295 K, with their orbits in a magnetic field, in our DFT code, in which at least one calculation stopped for want of memory: 239 s on 16 vCPUs (Intel Xeon).", "r²SCAN Fermi sheets at 295 K, with their orbits in a magnetic field, in our DFT code (12 atoms): 71 s on 16 vCPUs (AMD EPYC).", "r²SCAN Fermi sheets at 0 K, with their orbits in a magnetic field, in our DFT code, 2 runs (12 atoms): 41 to 91 s each on 16 vCPUs (AMD EPYC, Intel Xeon).", "PBEsol Fermi sheets at 295 K, with their orbits in a magnetic field, in our DFT code, in which at least one calculation stopped for want of memory: 170 s on 16 vCPUs (Intel Xeon).", "PBEsol Fermi sheets at 295 K, with their orbits in a magnetic field, in our DFT code (12 atoms): 58 s on 16 vCPUs (AMD EPYC).", "LAK Fermi sheets at 295 K, with their orbits in a magnetic field, in our DFT code, in which at least one calculation stopped for want of memory: 116 s on 16 vCPUs (Intel Xeon).", "LAK Fermi sheets at 295 K, with their orbits in a magnetic field, in our DFT code (12 atoms): 56 s on 16 vCPUs (Intel Xeon 6975P-C).", "HSE06 Fermi sheets at 295 K, with their orbits in a magnetic field, in our DFT code, in which at least one calculation stopped for want of memory: 547 s on 16 vCPUs (Intel Xeon).", "HSE06 Fermi sheets at 295 K, with their orbits in a magnetic field, in our DFT code (12 atoms): 54 s on 16 vCPUs (AMD EPYC).", "r²SCAN with spin–orbit coupling Fermi sheets at 295 K, with their orbits in a magnetic field, in our DFT code, in which at least one calculation stopped for want of memory: 518 s on 16 vCPUs (Intel Xeon).", "r²SCAN with spin–orbit coupling Fermi sheets at 295 K, with their orbits in a magnetic field, in our DFT code (12 atoms): 165 s on 16 vCPUs (AMD EPYC).", "r²SCAN Fermi sheets at 295 K, for the sum over their triangles, in our DFT code (12 atoms): 256 s on 16 vCPUs (Intel Xeon 6975P-C).", "PBEsol Fermi sheets at 295 K, for the sum over their triangles, in our DFT code (12 atoms): 31 s on 16 vCPUs (AMD EPYC).", "LAK Fermi sheets at 295 K, for the sum over their triangles, in our DFT code (12 atoms): 53 s on 16 vCPUs (AMD EPYC).", "HSE06 Fermi sheets at 295 K, for the sum over their triangles, in our DFT code (12 atoms): 83 s on 16 vCPUs (AMD EPYC).", "r²SCAN with spin–orbit coupling Fermi sheets at 295 K, for the sum over their triangles, in our DFT code, in which at least one calculation stopped for want of memory: 154 s on 16 vCPUs (Intel Xeon).", "r²SCAN with spin–orbit coupling Fermi sheets at 295 K, for the sum over their triangles, in our DFT code (12 atoms): 224 s on 32 vCPUs (Intel Xeon)."]}